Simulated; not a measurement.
{"series": "H that takes the H off one passivated site (at H110, a dangling bond on Ga, backed by three As) in a stack of Al₂O₃ on In₀.₅Ga₀.₅As(110), by that H", "what_changes": "that H", "about": "These values are gathered from the members' own records, and the series may have further members that aren't given here. A pair of members is compared in the methods that have both. The methods disagree on it if two put it in opposite orders, each by more than any stated margin, and it's otherwise too close to tell if one is within that margin. Signs are counted likewise. A percentage is null where the mean size is within the margin. Agreement between methods doesn't show that they're right.", "quantities": [{"quantity": "the barrier from the start, in eV", "methods_and_checks": ["Plane-wave PAW DFT, with waves that fade out about a cutoff of 510 eV and end at 561, the one k-point (¼, ¼, ¼) and 0.01 eV of Gaussian smearing. A learned potential proposed each route, and r²SCAN and HSE06 each relaxed its ends and its elastic band, unless a member's note says otherwise. The other hybrids are single points on HSE06's path, and the other functionals on r²SCAN's. Each member has its own lowest route, so the partner atoms can differ, as well as what the series changes. A route has a start and an end. Each is this route's own local minimum, with the reactants or the products side by side, and their lowest form can lie well under it. A site alone was relaxed once from the clean stack's structure, with no search for lower forms. Against 10 measured activation energies of H₂'s reaction with dangling bonds and of the H's loss, with zero-point terms, HSE06 was 0.35 eV off on average (16% of their size). That missed our marks, but beat predicting no change between like cases. The others' mean misses were: HISS 0.36 eV (17%), r²SCAN 0.39 eV (18%). At the Si and Ge of a channel, its barriers counted from H₂ in the gas were on average 0.33 eV too low (21%), and its energies to free an H atom 0.48 eV too high (18%). Some of the measured barriers count from H₂ dissolved in the oxide, which could move that first error by 0.1 eV (6%) either way. Those are all in Si, SiGe, SiC or SiO₂, and no other material's, passivant's or step's energy was checked. For Al₂O₃ on In₀.₅Ga₀.₅As(110), the HSE06 barrier for holes from In₀.₅Ga₀.₅As into amorphous Al₂O₃, as a mean over its interfaces, is 1.04 eV (39%) over one laboratory's measurement. For Al₂O₃ on In₀.₅Ga₀.₅As(110), the HSE06 barrier for electrons from the valence edge of In₀.₅Ga₀.₅As into amorphous Al₂O₃, as a mean over its interfaces, is 1.63 eV (48%) under the median of 2 laboratories' measurements. On Al₂O₃ on In₀.₅Ga₀.₅As(110): Its faces' As was allowed to bond to the film's metal but not to O, which sets a large dipole. Six As and two Ga atoms there are threefold. In HSE06 the film's bands, and probably its defects' levels with them, lie 1.5 eV lower against the channel than on a cation-terminated (001) face, and the barrier for electrons is 1.2 eV in place of 2.8. Measured barriers are nearer the latter."], "members": [{"member": "H in a bond of the channel, with the charge +1", "note": "The step is Ga–H + H in a bond of the channel → bare Ga + H₂, in a cell of charge +1. In HSE06 and r²SCAN H264 starts on As99 alone, and not midway in a bond. In r²SCAN another route's start, with the reactants placed otherwise, lies 0.11 eV under this one's, so the barrier from there is that much higher.", "HSE06": 0.75, "HISS": 0.89, "r²SCAN": 0.72}, {"member": "H in a bond of the channel, with the charge −1", "note": "The step is Ga–H + H in a bond of the channel → bare Ga + H₂, in a cell of charge −1. In HSE06 Ga100 doesn't end bare, but bonded to Al204 too. In HSE06 and r²SCAN H264 starts on In94 alone, and not midway in a bond.", "HSE06": 0.91, "HISS": 1.05, "r²SCAN": 0.83}, {"member": "a proton on an anion", "note": "The step is Ga–H + H on an anion → bare Ga + H₂, in a cell of charge +1. In HSE06 and r²SCAN the program warned that an end may lie above its minimum, which would make the barrier from it too low. In r²SCAN another route's end, with the products placed otherwise, lies 0.27 eV under this one's, so the barrier from there is that much higher.", "HSE06": 1.29, "HISS": 1.43, "r²SCAN": 1.16}], "agreement": {"margin": 0.05, "all methods": {"on_each_member's_sign": {"agree": 3, "disagree": 0}, "on_each_pair's_order": {"agree": 3, "disagree": 0}}, "HISS against HSE06": {"on_each_member's_sign": {"agree": 3, "disagree": 0}, "on_each_pair's_order": {"agree": 3, "disagree": 0}, "mean_difference": 0.14, "mean_absolute_difference_as_percent_of_the_mean_size": 14.2, "mean_absolute_difference_in_changes_between_members_as_percent_of_their_mean_size": 0.0}, "r²SCAN against HSE06": {"on_each_member's_sign": {"agree": 3, "disagree": 0}, "on_each_pair's_order": {"agree": 3, "disagree": 0}, "mean_difference": -0.08, "mean_absolute_difference_as_percent_of_the_mean_size": 8.1, "mean_absolute_difference_in_changes_between_members_as_percent_of_their_mean_size": 18.5}}}, {"quantity": "the reverse barrier, in eV", "methods_and_checks": ["Plane-wave PAW DFT, with waves that fade out about a cutoff of 510 eV and end at 561, the one k-point (¼, ¼, ¼) and 0.01 eV of Gaussian smearing. A learned potential proposed each route, and r²SCAN and HSE06 each relaxed its ends and its elastic band, unless a member's note says otherwise. The other hybrids are single points on HSE06's path, and the other functionals on r²SCAN's. Each member has its own lowest route, so the partner atoms can differ, as well as what the series changes. A route has a start and an end. Each is this route's own local minimum, with the reactants or the products side by side, and their lowest form can lie well under it. A site alone was relaxed once from the clean stack's structure, with no search for lower forms. Against 10 measured activation energies of H₂'s reaction with dangling bonds and of the H's loss, with zero-point terms, HSE06 was 0.35 eV off on average (16% of their size). That missed our marks, but beat predicting no change between like cases. The others' mean misses were: HISS 0.36 eV (17%), r²SCAN 0.39 eV (18%). At the Si and Ge of a channel, its barriers counted from H₂ in the gas were on average 0.33 eV too low (21%), and its energies to free an H atom 0.48 eV too high (18%). Some of the measured barriers count from H₂ dissolved in the oxide, which could move that first error by 0.1 eV (6%) either way. Those are all in Si, SiGe, SiC or SiO₂, and no other material's, passivant's or step's energy was checked. For Al₂O₃ on In₀.₅Ga₀.₅As(110), the HSE06 barrier for holes from In₀.₅Ga₀.₅As into amorphous Al₂O₃, as a mean over its interfaces, is 1.04 eV (39%) over one laboratory's measurement. For Al₂O₃ on In₀.₅Ga₀.₅As(110), the HSE06 barrier for electrons from the valence edge of In₀.₅Ga₀.₅As into amorphous Al₂O₃, as a mean over its interfaces, is 1.63 eV (48%) under the median of 2 laboratories' measurements. On Al₂O₃ on In₀.₅Ga₀.₅As(110): Its faces' As was allowed to bond to the film's metal but not to O, which sets a large dipole. Six As and two Ga atoms there are threefold. In HSE06 the film's bands, and probably its defects' levels with them, lie 1.5 eV lower against the channel than on a cation-terminated (001) face, and the barrier for electrons is 1.2 eV in place of 2.8. Measured barriers are nearer the latter."], "members": [{"member": "H in a bond of the channel, with the charge +1", "note": "The step is Ga–H + H in a bond of the channel → bare Ga + H₂, in a cell of charge +1. In HSE06 and r²SCAN H264 starts on As99 alone, and not midway in a bond. In r²SCAN another route's start, with the reactants placed otherwise, lies 0.11 eV under this one's, so the barrier from there is that much higher.", "HSE06": 1.26, "HISS": 1.36, "r²SCAN": 1.23}, {"member": "H in a bond of the channel, with the charge −1", "note": "The step is Ga–H + H in a bond of the channel → bare Ga + H₂, in a cell of charge −1. In HSE06 Ga100 doesn't end bare, but bonded to Al204 too. In HSE06 and r²SCAN H264 starts on In94 alone, and not midway in a bond.", "HSE06": 1.02, "HISS": 1.07, "r²SCAN": 0.89}, {"member": "a proton on an anion", "note": "The step is Ga–H + H on an anion → bare Ga + H₂, in a cell of charge +1. In HSE06 and r²SCAN the program warned that an end may lie above its minimum, which would make the barrier from it too low. In r²SCAN another route's end, with the products placed otherwise, lies 0.27 eV under this one's, so the barrier from there is that much higher.", "HSE06": 0.21, "HISS": 0.31, "r²SCAN": 0.15}], "agreement": {"margin": 0.05, "all methods": {"on_each_member's_sign": {"agree": 3, "disagree": 0}, "on_each_pair's_order": {"agree": 3, "disagree": 0}}, "HISS against HSE06": {"on_each_member's_sign": {"agree": 3, "disagree": 0}, "on_each_pair's_order": {"agree": 3, "disagree": 0}, "mean_difference": 0.0833, "mean_absolute_difference_as_percent_of_the_mean_size": 10.0, "mean_absolute_difference_in_changes_between_members_as_percent_of_their_mean_size": 4.8}, "r²SCAN against HSE06": {"on_each_member's_sign": {"agree": 3, "disagree": 0}, "on_each_pair's_order": {"agree": 3, "disagree": 0}, "mean_difference": -0.0733, "mean_absolute_difference_as_percent_of_the_mean_size": 8.8, "mean_absolute_difference_in_changes_between_members_as_percent_of_their_mean_size": 9.5}}}, {"quantity": "the reaction energy, in eV", "methods_and_checks": ["Plane-wave PAW DFT, with waves that fade out about a cutoff of 510 eV and end at 561, the one k-point (¼, ¼, ¼) and 0.01 eV of Gaussian smearing. A learned potential proposed each route, and r²SCAN and HSE06 each relaxed its ends and its elastic band, unless a member's note says otherwise. The other hybrids are single points on HSE06's path, and the other functionals on r²SCAN's. Each member has its own lowest route, so the partner atoms can differ, as well as what the series changes. A route has a start and an end. Each is this route's own local minimum, with the reactants or the products side by side, and their lowest form can lie well under it. A site alone was relaxed once from the clean stack's structure, with no search for lower forms. Against 10 measured activation energies of H₂'s reaction with dangling bonds and of the H's loss, with zero-point terms, HSE06 was 0.35 eV off on average (16% of their size). That missed our marks, but beat predicting no change between like cases. The others' mean misses were: HISS 0.36 eV (17%), r²SCAN 0.39 eV (18%). At the Si and Ge of a channel, its barriers counted from H₂ in the gas were on average 0.33 eV too low (21%), and its energies to free an H atom 0.48 eV too high (18%). Some of the measured barriers count from H₂ dissolved in the oxide, which could move that first error by 0.1 eV (6%) either way. Those are all in Si, SiGe, SiC or SiO₂, and no other material's, passivant's or step's energy was checked. For Al₂O₃ on In₀.₅Ga₀.₅As(110), the HSE06 barrier for holes from In₀.₅Ga₀.₅As into amorphous Al₂O₃, as a mean over its interfaces, is 1.04 eV (39%) over one laboratory's measurement. For Al₂O₃ on In₀.₅Ga₀.₅As(110), the HSE06 barrier for electrons from the valence edge of In₀.₅Ga₀.₅As into amorphous Al₂O₃, as a mean over its interfaces, is 1.63 eV (48%) under the median of 2 laboratories' measurements. On Al₂O₃ on In₀.₅Ga₀.₅As(110): Its faces' As was allowed to bond to the film's metal but not to O, which sets a large dipole. Six As and two Ga atoms there are threefold. In HSE06 the film's bands, and probably its defects' levels with them, lie 1.5 eV lower against the channel than on a cation-terminated (001) face, and the barrier for electrons is 1.2 eV in place of 2.8. Measured barriers are nearer the latter."], "members": [{"member": "H in a bond of the channel, with the charge +1", "note": "The step is Ga–H + H in a bond of the channel → bare Ga + H₂, in a cell of charge +1. In HSE06 and r²SCAN H264 starts on As99 alone, and not midway in a bond. In r²SCAN another route's start, with the reactants placed otherwise, lies 0.11 eV under this one's, so the barrier from there is that much higher.", "HSE06": -0.51, "HISS": -0.48, "r²SCAN": -0.51}, {"member": "H in a bond of the channel, with the charge −1", "note": "The step is Ga–H + H in a bond of the channel → bare Ga + H₂, in a cell of charge −1. In HSE06 Ga100 doesn't end bare, but bonded to Al204 too. In HSE06 and r²SCAN H264 starts on In94 alone, and not midway in a bond.", "HSE06": -0.11, "HISS": -0.02, "r²SCAN": -0.07}, {"member": "a proton on an anion", "note": "The step is Ga–H + H on an anion → bare Ga + H₂, in a cell of charge +1. In HSE06 and r²SCAN the program warned that an end may lie above its minimum, which would make the barrier from it too low. In r²SCAN another route's end, with the products placed otherwise, lies 0.27 eV under this one's, so the barrier from there is that much higher.", "HSE06": 1.07, "HISS": 1.12, "r²SCAN": 1.01}], "agreement": {"margin": 0.05, "all methods": {"on_each_member's_sign": {"agree": 2, "disagree": 0, "too_close_to_tell": 1}, "on_each_pair's_order": {"agree": 3, "disagree": 0}}, "HISS against HSE06": {"on_each_member's_sign": {"agree": 2, "disagree": 0, "too_close_to_tell": 1}, "on_each_pair's_order": {"agree": 3, "disagree": 0}, "mean_difference": 0.0567, "mean_absolute_difference_as_percent_of_the_mean_size": 10.1, "mean_absolute_difference_in_changes_between_members_as_percent_of_their_mean_size": 3.8}, "r²SCAN against HSE06": {"on_each_member's_sign": {"agree": 3, "disagree": 0}, "on_each_pair's_order": {"agree": 3, "disagree": 0}, "mean_difference": -0.00667, "mean_absolute_difference_as_percent_of_the_mean_size": 5.9, "mean_absolute_difference_in_changes_between_members_as_percent_of_their_mean_size": 6.3}}}]}